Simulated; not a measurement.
{"material": "amorphous SiO₂/largely crystalline HfO₂ with an oxide layer of 75% Be and 25% Y", "family": "dipole layers between amorphous silica and largely crystalline hafnia", "design": {"dopant": "Be", "codopant": "Y", "share": 25}, "added_cations_1e14_per_cm2": {"Be": 5.44, "Y": 1.81}, "method": "Learned potentials made this structure. NEP89 quenched the two films, and PET-MAD relaxed them, and then, with every mass set to 25 u, melted the middle of the stack at 5000 K, held it at 3200 K for 4.5 ps, cooled it to 1400 K in 9 ps and then to 100 K, and relaxed it. r²SCAN at 500 eV (PAW, Γ point, dipole correction) then relaxed it for up to 12 steps, towards 0.12 eV/Å. Atoms tagged 0 stayed where the potentials put them, and those tagged 2 moved as one body. The undoped stacks' and crystalline oxides' values were calculated beforehand in the DFT code, with the same PAW files. A threshold shift is the vacuum step of a blank, which is the same stack with a layer of HfO₂, less this stack's.", "check_against_measurements": "This method missed its check: for six elements, differences between mean shifts were 0.32 V off, where 0.25 was allowed and predicting no change gives 0.44. That supports a large change's direction, and not its size. The other quantities are unchecked. No measured shift was compared for Be. Measured with Y alone, in other stacks: −0.14 V for 0.1 nm of its oxide, and −0.22 V for 0.7 nm (Zheng et al., IEEE Transactions on Electron Devices, 2022).", "limits": "There is no silicon channel, gate metal or fixed charge, and the layer was put at the interface by hand. The potentials have no explicit long-range electrostatics. PET-MAD's energies favour large dipoles more than r²SCAN's do, so it probably exaggerates differences between layers. The slab's free faces can set its gap. The melt's height is fixed by an assumed volume for each oxide, which the added thickness mostly repeats.", "note": "This is one small glass. Its step scatters from glass to glass by 0.6 to 1.2 V, depending on the layer, so only the mean of many is a prediction. A state's shares are as the DFT code divides it among the atoms, and another division would give other shares.", "zero_of_the_shifts": "The blank only adds HfO₂ to HfO₂, which should shift nothing, yet its vacuum step lies 0.26 ± 0.05 V from that of the stack with no layer, for an unknown cause. So the zero of these shifts is unsure by about that much, and those from the blank were mostly more negative than the measured ones. This layer's mean shift is negative from the blank and positive from the stack with no layer, so the calculation doesn't show which way it moves a threshold.", "threshold_shift_of_all_cells_V": {"mean": -0.084, "standard_error": 0.073, "cells": 128, "mean_from_the_stack_with_no_layer": 0.18}, "r2SCAN": {"vacuum_step_hafnia_less_silica_eV": -1.208, "slab_gap_eV": 4.16, "highest_filled_state_shares": {"O": 0.94, "Si": 0.0, "Hf": 0.03, "Be": 0.03, "Y": 0.01}, "lowest_empty_state_shares": {"O": 0.42, "Si": 0.0, "Hf": 0.58, "Be": 0.0, "Y": 0.0}, "threshold_shift_V": -0.336, "largest_force_left_eV_per_angstrom": 0.047, "dopants": {"Be": {"effective_coordination_number": 3.6, "oxygen_bond_angstrom": 1.616, "share_of_its_oxygens_on_Si": 0.37, "share_of_its_oxygens_on_Hf": 0.79}, "Y": {"effective_coordination_number": 5.55, "oxygen_bond_angstrom": 2.276, "share_of_its_oxygens_on_Si": 0.36, "share_of_its_oxygens_on_Hf": 0.73}}, "Si_O_Si_bridges": 44, "oxygens_on_one_Si": 9, "O_O_bonds": 0}, "structure_from_the_learned_potentials": {"cell_angstrom": [10.5, 10.5, 28.0], "elements": "O Si Si Si O O O Si O O O O O O O Si O O Si Si O O Si O O Si O O Si O Si O Si O Si O O O Si O O O O O Si Si O O O Si O O O O Si O O Si O O O O O Si O Si O Si Si Si O O O O O Hf O Hf O O Hf Hf Hf Hf Hf O O O Hf O O O O Hf O Hf O O O O O O O O O O O O O Hf O Hf Hf O Hf Hf O O O O Hf Hf O O O Hf O O Hf O Hf Hf Hf O O O Hf O O O O Hf O O Be O O Be Be Y O Y Be O O O O O Be O Be", "tags": "11101010011010101100010010001110100001111110111101101010100001010011101011112111111121212122222122121222122212212221111121112221112222112212212111111111111111111", "positions_angstrom": [[7.932, 7.095, 13.028], [6.365, 9.631, 10.406], [6.425, 7.119, 12.327], [6.634, 8.382, 7.542], [2.406, 9.883, 11.47], [3.826, 2.789, 8.856], [7.541, 0.193, 10.731], [9.465, 2.589, 8.309], [0.504, 2.255, 7.845], [9.052, 8.663, 14.509], [0.521, 5.774, 10.362], [0.215, 10.23, 7.803], [8.72, 1.763, 12.306], [9.564, 5.928, 6.122], [4.868, 10.246, 10.324], [0.152, 10.073, 6.168], [6.378, 1.596, 14.097], [4.511, 10.461, 12.917], [8.408, 1.641, 5.873], [4.251, 2.934, 7.317], [5.741, 6.997, 7.543], [6.313, 8.484, 11.497], [5.97, 5.375, 7.464], [7.142, 5.053, 6.401], [8.352, 6.162, 9.884], [5.689, 0.572, 6.135], [8.088, 7.968, 6.998], [10.138, 7.206, 8.432], [0.948, 10.163, 12.155], [2.16, 3.845, 10.657], [7.162, 5.176, 10.296], [8.391, 1.663, 7.507], [2.847, 2.503, 10.123], [6.766, 9.087, 8.984], [2.854, 0.858, 6.18], [1.548, 0.157, 5.508], [4.211, 0.313, 5.465], [1.646, 1.39, 9.886], [9.824, 6.808, 10.017], [2.931, 2.238, 14.749], [6.127, 5.916, 11.286], [10.208, 6.426, 13.763], [1.099, 0.843, 13.262], [4.683, 4.481, 7.017], [9.542, 7.781, 13.085], [1.107, 5.701, 14.175], [5.622, 7.132, 16.456], [9.284, 2.075, 9.834], [3.076, 2.492, 6.255], [5.638, 0.136, 14.057], [10.308, 3.888, 12.008], [6.43, 4.784, 8.9], [9.719, 7.758, 11.353], [9.149, 4.119, 7.913], [8.805, 3.419, 12.31], [2.651, 0.53, 7.79], [5.535, 7.069, 13.647], [9.586, 7.378, 6.899], [9.504, 0.503, 5.474], [8.792, 3.213, 5.474], [6.974, 1.133, 5.284], [3.658, 1.796, 11.329], [6.045, 9.573, 6.629], [3.835, 0.191, 11.48], [5.433, 1.809, 7.171], [8.686, 4.574, 6.419], [10.237, 10.465, 11.094], [8.946, 0.921, 10.928], [1.088, 4.737, 11.454], [1.196, 0.878, 8.424], [1.829, 5.397, 12.739], [10.424, 8.464, 6.002], [8.642, 2.531, 19.106], [3.424, 3.689, 16.87], [1.205, 2.71, 19.088], [10.321, 4.728, 18.758], [10.259, 1.388, 20.901], [3.689, 4.587, 18.623], [3.64, 6.467, 17.892], [8.278, 5.0, 18.415], [6.873, 7.674, 15.052], [10.292, 1.523, 18.267], [2.965, 9.919, 18.751], [10.161, 8.772, 18.51], [6.759, 5.167, 22.29], [1.622, 8.114, 19.084], [5.011, 9.119, 22.654], [5.691, 5.108, 18.53], [5.011, 7.751, 21.184], [0.427, 8.847, 16.64], [3.255, 3.916, 20.704], [6.759, 6.635, 20.895], [10.263, 3.916, 20.707], [10.259, 5.165, 22.292], [3.257, 1.387, 20.898], [1.686, 3.003, 16.092], [5.006, 3.87, 22.654], [1.512, 9.116, 22.656], [8.332, 3.464, 13.859], [10.258, 6.635, 20.899], [2.29, 10.179, 15.084], [1.511, 3.869, 22.666], [1.508, 1.058, 22.716], [8.509, 1.062, 22.715], [6.335, 1.287, 17.682], [8.506, 6.314, 22.713], [6.766, 3.914, 20.706], [5.01, 1.06, 22.708], [4.892, 2.739, 19.055], [5.01, 2.501, 21.183], [6.767, 9.164, 20.7], [0.228, 10.081, 15.084], [1.509, 7.75, 21.181], [1.508, 6.312, 22.713], [8.51, 7.752, 21.182], [1.815, 7.026, 17.248], [1.731, 5.199, 18.412], [0.564, 1.301, 16.342], [7.992, 6.396, 16.119], [0.668, 4.277, 14.881], [10.259, 10.412, 22.287], [6.841, 9.832, 18.445], [4.936, 10.44, 19.203], [4.839, 0.073, 15.448], [3.261, 6.636, 20.899], [6.762, 10.416, 22.285], [10.261, 9.165, 20.7], [3.521, 0.93, 17.396], [6.872, 3.348, 18.449], [8.297, 7.933, 19.013], [1.508, 2.503, 21.19], [8.511, 2.505, 21.188], [3.258, 10.412, 22.285], [8.514, 3.87, 22.665], [0.425, 8.94, 13.132], [8.863, 0.698, 14.87], [3.258, 5.164, 22.29], [6.763, 1.386, 20.896], [8.902, 10.429, 18.434], [5.011, 6.312, 22.716], [8.513, 9.119, 22.657], [6.998, 6.58, 17.973], [3.258, 9.164, 20.699], [5.605, 8.012, 18.748], [4.576, 7.651, 17.501], [1.907, 6.492, 15.311], [6.876, 3.554, 16.464], [8.012, 1.751, 14.022], [2.369, 0.928, 14.195], [8.78, 4.465, 15.746], [3.385, 8.794, 17.12], [5.03, 2.275, 15.908], [8.029, 9.9, 15.088], [10.359, 6.642, 17.89], [6.815, 9.56, 14.036], [10.235, 3.53, 17.158], [7.323, 9.231, 16.521], [1.04, 0.023, 18.765], [3.471, 10.148, 16.127], [7.772, 3.96, 11.19], [4.853, 1.237, 18.379]]}, "structure_after_r2SCAN": {"cell_angstrom": [10.5, 10.5, 28.0], "elements": "O Si Si Si O O O Si O O O O O O O Si O O Si Si O O Si O O Si O O Si O Si O Si O Si O O O Si O O O O O Si Si O O O Si O O O O Si O O Si O O O O O Si O Si O Si Si Si O O O O O Hf O Hf O O Hf Hf Hf Hf Hf O O O Hf O O O O Hf O Hf O O O O O O O O O O O O O Hf O Hf Hf O Hf Hf O O O O Hf Hf O O O Hf O O Hf O Hf Hf Hf O O O Hf O O O O Hf O O Be O O Be Be Y O Y Be O O O O O Be O Be", "tags": "11101010011010101100010010001110100001111110111101101010100001010011101011112111111121212122222122121222122212212221111121112221112222112212212111111111111111111", "positions_angstrom": [[7.945, 7.182, 13.012], [6.353, 9.67, 10.386], [6.439, 7.166, 12.307], [6.634, 8.382, 7.542], [2.425, 9.949, 11.467], [3.826, 2.789, 8.856], [7.535, 0.225, 10.725], [9.465, 2.589, 8.309], [0.504, 2.255, 7.845], [9.064, 8.8, 14.467], [0.533, 5.828, 10.348], [0.215, 10.23, 7.803], [8.752, 1.811, 12.283], [9.564, 5.928, 6.122], [4.862, 10.294, 10.266], [0.152, 10.073, 6.168], [6.438, 1.732, 13.962], [4.594, 10.509, 12.842], [8.408, 1.641, 5.873], [4.251, 2.934, 7.317], [5.741, 6.997, 7.543], [6.294, 8.522, 11.471], [5.97, 5.375, 7.464], [7.142, 5.053, 6.401], [8.353, 6.208, 9.885], [5.689, 0.572, 6.135], [8.088, 7.968, 6.998], [10.138, 7.206, 8.432], [0.969, 10.267, 12.132], [2.186, 3.899, 10.635], [7.173, 5.206, 10.284], [8.391, 1.663, 7.507], [2.843, 2.538, 10.121], [6.766, 9.087, 8.984], [2.854, 0.858, 6.18], [1.548, 0.157, 5.508], [4.211, 0.313, 5.465], [1.651, 1.419, 9.878], [9.828, 6.853, 10.021], [2.892, 2.517, 14.743], [6.149, 5.945, 11.284], [10.225, 6.538, 13.751], [1.081, 1.01, 13.179], [4.683, 4.481, 7.017], [9.556, 7.898, 13.074], [1.188, 5.9, 14.119], [5.611, 7.307, 16.433], [9.279, 2.101, 9.829], [3.076, 2.492, 6.255], [5.683, 0.281, 13.983], [10.36, 3.936, 11.982], [6.43, 4.784, 8.9], [9.735, 7.827, 11.34], [9.149, 4.119, 7.913], [8.858, 3.464, 12.259], [2.651, 0.53, 7.79], [5.542, 7.123, 13.622], [9.586, 7.378, 6.899], [9.504, 0.503, 5.474], [8.792, 3.213, 5.474], [6.974, 1.133, 5.284], [3.666, 1.849, 11.326], [6.045, 9.573, 6.629], [3.854, 0.243, 11.45], [5.433, 1.809, 7.171], [8.686, 4.574, 6.419], [10.246, 10.503, 11.061], [8.946, 0.946, 10.916], [1.124, 4.804, 11.432], [1.196, 0.878, 8.424], [1.865, 5.519, 12.684], [10.424, 8.464, 6.002], [8.678, 2.776, 19.023], [3.717, 3.902, 16.739], [1.243, 3.012, 18.939], [10.38, 4.93, 18.604], [10.315, 1.691, 20.801], [3.765, 4.813, 18.47], [3.616, 6.738, 17.955], [8.353, 5.248, 18.358], [6.844, 7.824, 15.013], [10.296, 1.745, 18.16], [3.013, 10.181, 18.64], [10.23, 9.016, 18.442], [6.815, 5.47, 22.19], [1.683, 8.362, 18.982], [5.066, 9.422, 22.554], [5.744, 5.342, 18.413], [5.066, 8.054, 21.084], [0.487, 9.036, 16.568], [3.311, 4.219, 20.604], [6.815, 6.938, 20.795], [10.318, 4.219, 20.607], [10.314, 5.468, 22.192], [3.313, 1.69, 20.798], [1.782, 3.31, 16.223], [5.062, 4.173, 22.554], [1.568, 9.418, 22.556], [8.404, 3.554, 13.805], [10.314, 6.938, 20.799], [2.315, 10.434, 15.002], [1.567, 4.172, 22.566], [1.564, 1.361, 22.616], [8.565, 1.365, 22.615], [6.376, 1.553, 17.561], [8.561, 6.616, 22.613], [6.822, 4.217, 20.606], [5.066, 1.363, 22.608], [4.954, 2.987, 18.978], [5.065, 2.804, 21.083], [6.822, 9.467, 20.6], [0.266, 10.3, 15.047], [1.564, 8.053, 21.081], [1.564, 6.615, 22.613], [8.566, 8.055, 21.082], [1.861, 7.251, 17.092], [1.764, 5.156, 17.681], [0.622, 1.533, 16.275], [8.026, 6.615, 16.079], [0.785, 4.537, 14.93], [10.315, 10.715, 22.187], [6.869, 10.091, 18.353], [4.982, 10.712, 19.092], [4.875, 0.301, 15.364], [3.317, 6.939, 20.799], [6.817, 10.719, 22.186], [10.317, 9.468, 20.6], [3.543, 1.196, 17.307], [6.929, 3.585, 18.314], [8.365, 8.185, 18.929], [1.564, 2.806, 21.09], [8.567, 2.808, 21.088], [3.314, 10.715, 22.185], [8.57, 4.173, 22.565], [0.452, 9.056, 13.116], [8.879, 0.828, 14.85], [3.314, 5.468, 22.19], [6.818, 1.69, 20.796], [8.948, 10.661, 18.304], [5.067, 6.615, 22.616], [8.568, 9.422, 22.557], [7.059, 6.823, 17.92], [3.314, 9.467, 20.599], [5.646, 8.262, 18.689], [4.599, 7.881, 17.48], [2.006, 6.824, 15.135], [6.966, 3.808, 16.34], [8.056, 1.868, 13.98], [2.303, 1.238, 14.176], [8.87, 4.719, 15.584], [3.438, 9.032, 17.022], [5.119, 2.524, 15.731], [8.063, 10.009, 15.033], [10.486, 6.853, 17.884], [6.839, 9.684, 13.99], [10.146, 3.682, 17.056], [7.317, 9.406, 16.468], [1.085, 0.282, 18.686], [3.504, 10.392, 16.024], [7.808, 3.99, 11.152], [4.896, 1.509, 18.26]]}, "run_times": ["melt and quench of 2 cells with the learned potential PET-MAD, 64 runs (161 atoms): 2,073 to 7,025 s each on 4 vCPUs (AMD EPYC, Intel Xeon).", "r²SCAN relaxation, 128 runs (161 atoms): 112 to 794 s each on 16 vCPUs (AMD EPYC, Intel Xeon).", "HSE06 single point, 4 runs (161 atoms): 350 to 705 s each on 16 vCPUs (AMD EPYC, Intel Xeon)."]}